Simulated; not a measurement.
{"formula": "Ca2PdCl8", "space_group": "C2/m", "property": "refractive index and optical absorption", "method": {"name": "r²SCAN+rVV10 by independent particles, moved to HSE06's gap, without excitons, local fields, phonons or spin–orbit coupling", "program": "dft", "known_error": "In our tests on 54 crystals with direct gaps over 1.2 eV, it missed the refractive index measured below the gap by 3% on average, while Abbe numbers were about a quarter too high, and absorption near the edge was often only half the measured."}, "notes": ["The onsets share the error of HSE06's gap. We have no test on such crystals, and in our tests on nine compounds of Pd, Pt or Ir without moments, none an oxide, fluoride or chloride, HSE06 missed the measured gap by 0.3 eV on average, either way.", "Coordinates of k are in the reciprocal axes of the conventional cell.", "The remaining notes are on the crystal's structure and ground state.", "In our tests on compounds of Rh, Ir, Pd, Pt or Au with oxygen or a halogen, the gap in r²SCAN+rVV10 was typically 30 to 50% narrower than HSE06's, which may itself be too wide."], "structure": {"cell": {"a": 13.814, "b": 6.139, "c": 6.733, "beta": 92.08}, "sites": [["Ca", "4i", 0.1376, 0, 0.5468], ["Pd", "2a", 0, 0, 0], ["Cl", "4i", 0.1667, 0, 0.9509], ["Cl", "4i", 0.3151, 0, 0.4286], ["Cl", "8j", 0.0237, 0.2483, 0.2563]], "relaxed_in": "r²SCAN+rVV10", "starting_structure": "a calculated one from the Alexandria database"}, "values": {"refractive_index_at_long_wavelengths": 2.12, "electronic_permittivity": 4.48, "refractive_index_at_589_nm": 2.54, "refractive_index_at_589_nm_by_polarisation": {"at 23° from a": 2.24, "along b": 2.46, "at 26° from c": 2.87}, "birefringence_at_long_wavelengths": 0.194, "birefringence_at_589_nm": 0.631, "abbe_number": null, "onset_of_direct_absorption_at_1_per_μm_eV": 2.22, "onset_above_band_gap_eV": 0.18, "onset_of_direct_absorption_at_10_per_μm_eV": 2.44, "direct_absorption_at_589_nm_per_μm": 0, "efficiency_of_an_ideal_solar_cell_0.5_μm_thick_by_direct_absorption_percent": 16.3}, "ground_state": {"method": "r²SCAN+rVV10", "program": "dft", "energy_above_hull_meV_per_atom": 73, "magnetic_order": "none"}, "notes_on_the_results": {"notes": ["Every transition is moved up by 0.77 eV, which makes the least direct gap 2.22 eV, as in HSE06. The band gap in HSE06 is 2.04 eV, and without phonons nothing is absorbed between the two.", "The transition across r²SCAN+rVV10's least direct gap, at a point near k = (0.08, 0.52, −0.5), is weak: its Kane energy 2|p|²/m is 0.34 eV, as a mean over polarisations. That is summed over the 2 transitions within about 0.03 eV of the lowest. The first transition at that point whose mean Kane energy is 1 eV or more lies 2.55 eV higher.", "Some polarisation reaches 1 per μm at 2.22 eV, and at 2.48 eV all of them do, a spread of 0.26 eV. The first polarisation lies at 31° from c and the last at 31° from a, 89° apart.", "Up to 9 eV, the mean ε₂, smoothed by 0.1 eV, has peaks of 4.7 at 2.7 eV and 4.9 at 5.4 eV.", "The mean index rises by 0.4464 from 656 to 486 nm, for an Abbe number of 3.5, which doesn't count, since the crystal absorbs at or near those wavelengths.", "Sunlight (AM1.5G) offers 13.7 mA/cm² above the band gap of 2.04 eV, of which a film 500 nm thick on a mirror, with no reflection at its front, absorbs 10.2 by direct transitions. With only the radiative loss of a perfect absorber with that gap, a film's efficiency would be 16.3%."]}, "run_times": {"this_property": ["HSE06 single point with band energies (11 atoms, 50 k-points, bands at 6 k-points): 27 s on 16 vCPUs (Intel Xeon).", "r²SCAN+rVV10 single point with independent-particle optics (11 atoms, 72 k-points, 36-point k-mesh for the optics, 114 bands, k·p interpolation between the k-points): 78 s on 4 vCPUs (Intel Xeon).", "r²SCAN+rVV10 single point with independent-particle optics (11 atoms, 72 k-points, 1 k-point for the optics, 33 empty bands): 49 s on 4 vCPUs (Intel Xeon).", "Together these used 16 vCPU-minutes."]}}